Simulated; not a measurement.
{"formula": "MnPd2Au2", "space_group": "C2/m", "property": "altermagnetism and spin splitting", "method": {"name": "r²SCAN", "program": "dft", "known_error": "Its classing of a given order agreed with a second analysis for all 137 antiferromagnets in our tests, so it is as sure as the calculated order and structure."}, "notes": ["The values leave out spin–orbit coupling.", "The remaining notes are on the crystal's structure and ground state.", "r²SCAN can give a metal moments that are too large, or that the real one lacks, and can choose the wrong order."], "structure": {"cell": {"a": 8.941, "b": 3.967, "c": 8.992, "beta": 90.35}, "sites": [["Mn", "4i", 0.2456, 0, 0.2449], ["Pd", "4i", 0.3498, 0, 0.9482], ["Pd", "4i", 0.4503, 0, 0.6527], ["Au", "4i", 0.0532, 0, 0.8506], ["Au", "4i", 0.1508, 0, 0.5503]], "relaxed_in": "r²SCAN", "starting_structure": "a calculated one from the Alexandria database"}, "values": {"is_altermagnet": false, "largest_spin_moment_within_a_sphere_μB": 4.26}, "ground_state": {"method": "r²SCAN", "program": "dft", "energy_above_hull_meV_per_atom": 30, "magnetic_order": "antiferromagnetic"}, "notes_on_the_results": {"notes": ["In the calculated order, spins are parallel out to 4.83 Å, and opposed in all of the Mn–Mn pairs at 4.89 Å and in none at 5.00 Å. The real crystal's pattern can be another.", "It isn't an altermagnet, since a translation takes one spin's atoms to the other's, which makes the two spins' bands the same at every k-point. None of the orders that were searched is one."]}}